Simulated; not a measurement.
{"formula": "La8SnBi5", "space_group": "I-4", "property": "surface energy and work function", "of": {"face": "(1 1 0)", "terminations": ["half a plane of Bi, with La at 0.79 Å beneath it as cut", "half a plane of Bi, with La at 0.80 Å beneath it as cut"]}, "method": {"name": "r²SCAN+rVV10 on a slab", "program": "dft", "known_error": "In our r²SCAN tests on four faces of Fe and Ni, work functions were 0.25 to 1.0 eV too low, and Fe's mean surface energy matched measurement; other magnets' are untested."}, "notes": ["The slab was started in the crystal's magnetic order, and no other was tried at the face.", "The surface stress is rough: in our test on one face of a metal, it went from 0.8 to 1.9 N/m with the mesh and the thickness.", "The cut leaves half of one plane on each side, and a face that ends in a whole plane can have very different values.", "The cut breaks 17.5 La–Bi (3.27 to 3.57 Å) and 5.8 La–La (3.82 to 3.89 Å) bonds per nm², for the two new faces together.", "The slab's two sides differ, so its energy and stress are their means, and any pair of numbers is in the order of the terminations.", "The slab is bare and stoichiometric. A learned potential (PET-OMat) chose its cut and starting positions, from which r²SCAN+rVV10 relaxed it, with its middle held. A reconstruction may have been missed, and no other thickness was tried.", "The values leave out spin–orbit coupling."], "caution": "The crystal's structure or ground state is in some doubt; see the notes after the results.", "structure": {"cell": {"a": 9.84, "c": 9.865}, "sites": [["La", "8g", 0.0693, 0.178, 0.3015], ["La", "8g", 0.0704, 0.3155, 0.9465], ["Sn", "2a", 0, 0, 0], ["Bi", "2c", 0, 0.5, 0.25], ["Bi", "8g", 0.1234, 0.2509, 0.6237]], "relaxed_in": "r²SCAN+rVV10", "starting_structure": "a calculated one from the Alexandria database", "slab": {"atoms": 56, "thickness_A": 13.9, "surface_cell": {"a": 8.53, "b": 16.35, "gamma": 100.2}}}, "values": {"mean_surface_energy_J_per_m2": 0.94, "work_function_eV": [3.33, 3.34], "mean_tensile_surface_stress_averaged_over_directions_N_per_m": 0.4, "outer_atoms_move_out_from_slab_middle_A": [{"Bi": -0.19}, {"Bi": -0.19}]}, "ground_state": {"method": "r²SCAN+rVV10", "program": "dft", "energy_above_hull_meV_per_atom": 11, "magnetic_order": "ferromagnetic"}, "notes_on_the_results": {"notes": ["Another cut of this face gives 0.95 J/m², as the mean of its two sides.", "The remaining notes are on the crystal's structure and ground state.", "DFT often gives a metal weak moments that the real one lacks, so this one's may not be real."]}, "run_times": {"this_property": ["The learned potential PET-OMat, first guess at the structure, which DFT may not use (14 atoms): 9 s on 4 vCPUs (Intel Xeon).", "The learned potential PET-OMat, screening and relaxations of candidate slabs, 4 runs (at most 96 atoms): from 50 s (1 face) to 3.3 min (12 faces) on 16 vCPUs (AMD EPYC), summing to 6.2 min.", "r²SCAN+rVV10 relaxation in a fixed cell, 4 runs (spin-polarised, cell with vacuum): from 6.2 min (42 atoms, 16 k-points, 5 steps) to 19 min (28 atoms, 25 k-points, 6 steps) on 16 vCPUs, summing to 39 min.", "r²SCAN+rVV10 relaxation in a fixed cell, 2 runs (spin-polarised, cell with vacuum): 14 min (56 atoms, 15 k-points, 5 steps) and 23 min (84 atoms, 8 k-points, 4 steps) on 32 vCPUs (Intel Xeon).", "r²SCAN+rVV10 single point, 7 runs (spin-polarised): from 3.8 min (14 atoms, 490 k-points) to 14 min (28 atoms, 49 k-points, cell with vacuum) on 16 vCPUs, summing to 55 min.", "r²SCAN+rVV10 single point, 4 runs (spin-polarised): from 8.9 min (28 atoms, 252 k-points) to 22 min (84 atoms, 18 k-points, cell with vacuum) on 32 vCPUs (Intel Xeon), summing to 65 min.", "Together these used 81 vCPU-hours.", "These runs were for 6 cuts of its faces together."]}}